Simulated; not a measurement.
{"fragment": "CH3CH(C)NC(CH3)N", "formula": "C5H7N2", "face": "Co(0001)", "about": "Part of a network of reactions for the thermal atomic layer deposition of Co on itself. The slab was cut from the crystal at rev-vdW-DF2's lattice (a = 2.478, c = 4.003 Å), and is 6.0 Å thick, with its lowest 50% of atoms held. It's a magnet in rev-vdW-DF2, with up to 1.7 μB on an atom, and the learned potentials that proposed its structures take no spin. In rev-vdW-DF2's tests of this slab with Cl, CO and an adatom, a finer k-mesh than the energies' moved an energy of adsorption by up to 0.02 eV (1.2%), a wider cell (where the site was the same) by 0.01 eV (0.7%), and more held layers by 0.02 eV (0.9%), where the percentages are of those energies' mean size. r²SCAN+rVV10 makes the clean slab a stronger magnet than rev-vdW-DF2 does (1.80 μB an atom against 1.67), and can stand apart on it: counted from CH₄ and H₂, it puts a C atom 0.67 eV higher, against at most 0.13 on the pure metals without spin.", "method": "Plane-wave PAW DFT. rev-vdW-DF2 made the structures and vibrations, from starts that learned potentials proposed, and r²SCAN+rVV10, optB88-vdW and RPBE are single points on those structures. optB88-vdW is close kin to rev-vdW-DF2, so their agreement shows little, and RPBE has no dispersion, so it binds large fragments too weakly. A star marks what is adsorbed. Each fragment is alone in its cell on a clean face, where a film that grows is crowded and rough. Energies are electronic, with no zero-point energy unless they say so. The slab is Co64, with its lowest 32 atoms held, in a cell of 0.85 nm² by 25 Å, with a dipole correction. Its k-mesh is 2×2 shifted for structures and 3×3 shifted for energies, which are extrapolated from a Gaussian smearing of 0.2 eV. Each energy had a search for lower electronic states. rev-vdW-DF2's also tested for a magnet, and the other methods have spin only where it found one. Free molecules and solids were relaxed in rev-vdW-DF2 too, in cells and meshes of their own, and each method has one cutoff for them and the slab. Atoms count as bonded within 1.22 times the sum of their covalent radii plus 0.1 Å, and hollows of different stacking aren't told apart. Wavenumbers are with the slab held still, so by the reduced mass the stretch of a bond to one of its atoms is too low, by up to about half where that atom is much the lighter.", "search": "The learned potential PET-MAD relaxed 112 starts, which were made by docking it at random sites. It then tried 96 changes to the lowest. Another learned potential relaxed 144 more starts. DFT relaxed 5 of the proposed structures.", "known_errors": ["Against 9 binding energies of H, O and small molecules on Ru, Rh and Ir, derived from measurements, the mean absolute error was 0.33 eV (29% of the mean size) in rev-vdW-DF2, 0.49 (43%) in r²SCAN+rVV10, 0.33 (29%) in optB88-vdW and 0.29 (25%) in RPBE. In rev-vdW-DF2, all of them were too strong. RPBE's error is mostly that of NH₃ and two alkanes, which it binds too weakly or not at all. In rev-vdW-DF2, 7 differences between them of over 0.2 eV (0.61 on average) were 25% off, and 100% had the right sign. So rev-vdW-DF2 missed our pass mark (0.2 eV and 25%, with differences under 50% off and 85% right in sign). Trends between faces are barely tested. No measured case had a halogen, a precursor or a large ligand, or was on Mo or a compound.", "A random 75 early fragments were searched again, about three times as hard and from another seed. In rev-vdW-DF2 that found a state over 0.1 eV lower (3% of a mean formation energy) in 6 of them, by at most 0.8 eV. The larger ones among them had had about 50 to 65 starts on PET-MAD, where later ones have 112."], "first_starts_that_became_something_else_on_PET-MAD": {"cyclo[C(CH3)NCCH(CH3)N]*": 7, "cyclo[CCH(CH3)N(C(CH3)(N))]*": 4, "CH3C(C)NC(CH3)N* + H*": 4, "CH3CH(N)CC(CH3)N*": 1, "others": 2}, "formation_energy_eV": {"reaction": "5 CH4(g) + 2 NH3(g) → CH3CH(C)NC(CH3)N* + 9.5 H2(g)", "rev-vdW-DF2": 4.85, "r²SCAN+rVV10": 6.1, "optB88-vdW": 4.79, "RPBE": 7.31, "range": "2.52 eV, 44% of their mean size (1.31 eV without RPBE)", "signs": "agree"}, "in_rev-vdW-DF2": {"bonded": "C to 3 Co; N to 3 Co", "bonds_to_the_slab_Å": {"C1–Co(s)": [1.85, 1.86, 1.89], "N14–Co(s)": [1.85, 1.85, 1.9]}, "own_bonds_Å": {"C1–C2": 1.5, "C2–C4": 1.54, "C2–N8": 1.46, "N8–C9": 1.28, "C9–C10": 1.5, "C9–N14": 1.41}, "bader_charge_e": -1.05, "bader_charges_e": {"C1": -0.51, "C2": 0.36, "C4": 0.03, "N8": -1.06, "C9": 1.02, "C10": 0.03, "N14": -1.06}, "work_function_eV": {"clean": 5.21, "with_it": 4.84}, "d_band_centre_of_the_bonded_atoms_when_clean_eV": -1.39, "moment_of_the_cell_μB": {"clean": 106.89, "with_it": 103.55}, "largest_move_of_a_slab_atom_Å": 0.11, "wavenumbers_cm-1": "66 79 127 136 178 225 249 259 333 341 378 454 516 531 571 604 686 829 902 948 987 1005 1019 1064 1100 1161 1205 1220 1341 1345 1408 1417 1426 1431 1575 2849 2933 2939 2988 3010 3030 3059", "poses_and_their_eV_above_it_on_the_structures_mesh": [["C to 3 Co; N to 3 Co", 0.0], ["C to 3 Co; N to 3 Co", 0.03], ["C to 3 Co; N to 2 Co; C to 1 Co; N to 3 Co", 0.15], ["C to 3 Co; N to 1 Co; C to 1 Co; N to 3 Co", 0.17]], "structure_Å": "C1 0.00 0.00 1.23; C2 0.07 0.06 2.73; H3 -0.97 0.25 3.08; C4 0.52 -1.28 3.35; H5 0.48 -1.21 4.44; H6 1.56 -1.50 3.04; H7 -0.13 -2.09 3.00; N8 0.88 1.13 3.30; C9 1.40 2.09 2.63; C10 2.21 3.13 3.34; H11 3.23 3.18 2.92; H12 1.76 4.13 3.19; H13 2.26 2.90 4.41; N14 1.28 2.26 1.24; Co(s) -1.25 -0.67 0.04; Co(s) 1.29 -0.70 0.03; Co(s) 0.02 1.49 0.11; Co(s) 1.26 3.69 0.06; Co(s) 2.55 1.48 0.06"}, "run_times": ["a search for a fragment's poses with the learned potential PET-MAD (78 atoms): 687 s on 16 vCPUs (AMD EPYC).", "relaxations with a learned potential, and not DFT (78 atoms): 21 s on one shared H100.", "rev-vdW-DF2 relaxation of a slab, 6 runs (64 to 78 atoms): 82 to 380 s each on 16 vCPUs (AMD EPYC, Intel Xeon).", "rev-vdW-DF2 single point on a slab, with a search for lower electronic states, 3 runs (64 to 78 atoms): 125 to 431 s each on 16 vCPUs (AMD EPYC, Intel Xeon).", "r²SCAN+rVV10 single point on a slab, with a search for lower electronic states, 2 runs (64 to 78 atoms): 301 to 474 s each on 16 vCPUs (AMD EPYC, Intel Xeon).", "optB88-vdW single point on a slab, with a search for lower electronic states, 2 runs (64 to 78 atoms): 136 to 304 s each on 16 vCPUs (AMD EPYC, Intel Xeon).", "RPBE single point on a slab, with a search for lower electronic states, 2 runs (64 to 78 atoms): 103 to 184 s each on 16 vCPUs (AMD EPYC).", "rev-vdW-DF2 force constants of an adsorbate by finite differences in the DFT code, 3 runs (78 atoms): 991 to 1,502 s each on 16 vCPUs (Intel Xeon)."]}